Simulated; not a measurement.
{"formula": "Sc3Zn2", "space_group": "P4/mmm", "property": "optical response and colour of a metal", "method": {"name": "r²SCAN", "program": "dft", "known_error": "In our tests on 21 metals, its reflectance near 633 nm missed the measured one by 4 percentage points in the median, but by 19 to 28 in copper, TiN and AuAl₂, and in an earlier test by 38 in VN."}, "notes": ["The spectrum is that of independent particles, without local fields or spin–orbit coupling. The free electrons' damping isn't calculated, but taken as 0.1 eV. The transitions between bands are smeared by 0.1 eV, and their lifetimes, which would smooth peaks and dips, are left out.", "A reflectance is a flat surface's at normal incidence, and the colour is that of its mirror reflection in daylight. They and ε are means over polarisations. The film is free-standing and has that mean ε, and the sunlight is AM1.5G. The sphere is far smaller than the wavelength, and a value for a range is a mean over photon energy.", "These are the figures of the magnetic order that is given, and can change much with that order. The plasma energy and colour can be far off if the moments are false.", "The lowest plasmon is taken as the first energy at which ε₁ rises through zero with an ε₂ under 2, or under 5 if that zero is sharp. The strongest peak of energy loss can lie far higher. Over 8 eV ε₁ often grazes zero, so the plasmon can be many eV wide, and another zero could have counted. Its energy hasn't been tested against measurement.", "The remaining notes are on the crystal's structure and ground state.", "r²SCAN can give a metal moments that are too large, or that the real one lacks, and can choose the wrong order."], "caution": "The crystal's structure or ground state is in some doubt; see the notes after the results.", "values": {"unscreened_plasma_energy_of_free_electrons_eV": 3.43, "least_unscreened_plasma_energy_over_polarisations_eV": 2.33, "polarisation_of_plasmon_and_onset": "across c", "lowest_plasmon_eV": 13.28, "interband_onset_eV": null, "reflectance_percent": {"450 nm": 46, "550 nm": 47, "633 nm": 49, "650 nm": 49}, "permittivity_at_633_nm": {"ε1": 0.64, "ε2": 15}, "interband_ε2": {"0.5 eV": 36, "0.75 eV": 23, "1 eV": 18, "1.25 eV": 19, "1.5 eV": 18, "2 eV": 15, "3 eV": 11, "5 eV": 6.0}, "colour_CIELAB": {"L*": 74, "a*": 0, "b*": 2, "C*": 2}, "sunlight_absorbed_by_an_opaque_piece_percent": 48, "daylight_through_a_10_nm_film_percent": 31, "width_of_hyperbolic_range_eV": 0.0, "absorption_of_a_small_sphere_in_water_um2_per_um3": {"400 to 700 nm": 19, "700 to 1350 nm": 7.4}, "mean_interband_ε2_from_800_to_2500_nm": 21}, "structure": {"cell": {"a": 3.329, "c": 17.935}, "sites": [["Sc", "1a", 0, 0, 0], ["Sc", "1d", 0.5, 0.5, 0.5], ["Sc", "2g", 0, 0, 0.1856], ["Sc", "2g", 0, 0, 0.3721], ["Zn", "2h", 0.5, 0.5, 0.0931], ["Zn", "2h", 0.5, 0.5, 0.2796]], "relaxed_in": "r²SCAN", "starting_structure": "a calculated one from the Alexandria database"}, "ground_state": {"method": "r²SCAN", "program": "dft", "energy_above_hull_meV_per_atom": 29, "magnetic_order": "ferromagnetic", "kind_of_order_is_decided_in_this_method": false}, "notes_on_the_results": {"notes": ["The free electrons' plasma energy is 3.43 eV (3.9 across c and 2.3 along c). The plasmon is given for light polarised across c, where the crystal conducts best. That polarisation's ε₁ first rises through zero at 1.04 eV, but with an ε₂ of 17 that is too damped to count as a plasmon. The lowest zero that is sharp, or has little loss, is the plasmon at 13.28 eV.", "Up to 8 eV, the mean ε₂ of the transitions between bands has a local peak of 9.5 at 6.0 eV. For light polarised across c, the ε₂ of the transitions between bands is already over 1 at 0.3 eV, the lowest energy that is looked at, so no onset is given. A clear window, in which it stays under 1 just above the plasmon, is looked for only where the plasmon lies under 5 eV.", "The absorption of a small sphere of it in water has no strong, clear peak between 0.5 and 5 eV, but rises to 65 μm² per μm³ by 5 eV. The sphere's plasmon needs ε₁ near −3.5 and a small ε₂.", "From 1.05 eV to 1.63 eV, ε₁ is negative for one polarisation and positive for another, and that is the widest of several such stretches. But to count as hyperbolic it has to be larger in size than ε₂ in both, and no such range is 0.05 eV wide. Within that stretch it comes nearest at 1.14 eV, where ε is 2.6 + 18i across c and −3.0 + 19i along c.", "The remaining notes are on the crystal's structure and ground state.", "The magnetic order is undecided, since the lowest states are too close to rank with confidence."]}, "run_times": {"this_property": ["r²SCAN single point with independent-particle optics (10 atoms, 512 k-points, 128-point k-mesh for the optics, 149 bands, k·p interpolation between the k-points, spin-polarised): 57 s on 16 vCPUs (AMD EPYC)."]}}